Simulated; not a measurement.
{"formula": "Ti3ON", "space_group": "R3c", "property": "orbital make-up of the electronic states", "method": {"name": "r²SCAN, with Löwdin's projections of the states", "program": "our DFT code", "known_error": "In our tests on 61 crystals, our DFT code and VASP agreed within 0.05 eV on a centre and 1 point on a share nine times in ten, but another choice of orbitals often changes a share by 10 to 60% of itself, and typically moves a centre by 0.1 eV, or by 0.3 for an early metal's d and 0.7 for a metal's p."}, "notes": ["Our DFT code projects the states on free atoms' orbitals, made orthogonal by Löwdin's method, and our own script averages over energy, so counts and shares are approximate.", "A shell's centre is the mean energy of the middle 80% of its filled states, over all its element's atoms, and its marks are the means around their 10% and 90% points. Its count includes its share of the bonds, so a formally empty shell has one too.", "What a shell has below the lowest energy that is counted, as in the 2s bands of N, O and F, is left out, so its count can be short.", "Energies are from the Fermi level, and states are counted down to −12 eV. A shell may have gaps between its marks, so its centre is a mean and needn't be a level. Weight in a distant band can pull a mark far out, and the centre too.", "Densities of states are of both spins, and are converged to about 5%, except beside narrow peaks and in dips. Those at the Fermi level are averaged over about 0.1 eV, so beside a steep edge they take in its tail.", "The rest of the states lies in shells that aren't named, such as most elements' outer s, or in no orbital, as between the atoms. Most metals' empty p shells aren't projected on, so their neighbours' counts and shares take in part of that weight."], "structure": {"cell": {"a": 5.161, "c": 14.45}, "sites": [["Ti", "18b", 0.0033, 0.3291, 0], ["O", "6a", 0, 0, 0.0903], ["N", "6a", 0, 0, 0.4115]], "relaxed_in": "r²SCAN", "starting_structure": "a calculated one from the Alexandria database"}, "values": {"filled_shells": {"Ti 3d": {"electrons_per_atom": 2.7, "centre_eV": -2.41, "lower_mark_eV": -7.0, "upper_mark_eV": -0.4}, "O 2p": {"electrons_per_atom": 4.9, "centre_eV": -7.64, "lower_mark_eV": -8.2, "upper_mark_eV": -6.0}, "N 2p": {"electrons_per_atom": 4.2, "centre_eV": -5.31, "lower_mark_eV": -6.7, "upper_mark_eV": -4.3}}, "states_at_the_fermi_level_per_eV_per_atom": 0.58, "mean_states_per_eV_per_atom_in_ranges_from_the_fermi_level": {"−1.5 to 0 eV": 0.54, "−0.3 to 0 eV": 0.43, "0 to 0.3 eV": 0.61, "0 to 1.5 eV": 0.63}, "shares_at_the_fermi_level_percent": {"Ti 3d": 86, "N 2p": 4, "O 2p": 3, "the rest": 6}, "states_at_the_fermi_level_per_eV_per_atom_of_its_element": {"Ti 3d": 0.84, "O 2p": 0.09, "N 2p": 0.12}}, "ground_state": {"method": "r²SCAN", "program": "our DFT code", "energy_above_hull_meV_per_atom": 51, "magnetic_order": "none"}, "notes_on_the_results": {"notes": ["Within 1.5 eV of the Fermi level the density of states, per eV and atom and averaged over about 0.1 eV, is highest (0.98) at +1.25 eV. Within 1.5 eV of the Fermi level it is lowest (0.23) at +0.50 eV."]}, "run_times": {"this_property": ["Our DFT code, r²SCAN single point with density of states (10 atoms, 8×8×8 k-mesh, 15×15×15 k-mesh for the density of states): 22 s on 16 vCPUs (AMD EPYC)."]}}